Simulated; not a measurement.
{"formula": "ZnSe", "space_group": "F-43m", "property": "point defect", "of": {"defect": "Ta on Zn's site"}, "method": {"name": "DD-RSH-CAM supercell at one k-point, with the atoms relaxed from where r²SCAN left them after a search in PBEsol, and corrected for its size, with r²SCAN's changes of energy in a larger supercell of 128 atoms", "program": "VASP 6.6.1, with our DFT code for the band gap and the permittivities, and pydefect 0.10.1 for the correction", "known_error": "Only four levels of V to Ni in semiconductors were checked, which were 0.5 eV from measured ones on average and up to 1.2; those tests had no larger supercell, no relaxation in the hybrid and no 4d or 5d guest. This method failed a later check on impurities of many sorts, though it would have passed without the cases in Ge. It missed 6 of 24 measured levels, and we allowed at most a fifth. With each missed one put at a band edge, it was off by 19% of the gap on average, and a guess of mid-gap by 28%. That leaves out 82 more, which it hadn't settled or hadn't been run for. Of the 17 in hosts other than Ge it missed 3, and was off by 14%, against that guess's 25%."}, "notes": ["Where Ta has a partly filled d or f shell, its levels are less sure, since its starting structures and spins come from semilocal functionals, and a hybrid too can misplace such a shell.", "Each charge's spin was chosen at a k-point that splits degenerate levels, and in PBEsol unless another came close there, so a higher one may be the true one. Only the nearest neighbours are listed, so longer bonds may be left out.", "Spin–orbit coupling is left out, though it is strong in the 5d shell of Ta, so any level or spin that involves that shell is less sure.", "The remaining notes are on the crystal's structure and ground state.", "The gap in r²SCAN is typically 20 to 30% too narrow, by our tests."], "caution": "Some of these results are doubtful; see the notes after them.", "structure": {"cell": {"a": 5.666}, "sites": [["Zn", "4a", 0, 0, 0], ["Se", "4c", 0.25, 0.25, 0.25]], "relaxed_in": "r²SCAN", "starting_structure": "a measured one from the Crystallography Open Database"}, "values": {"host_band_gap_eV": 3.06, "stable_charges": [3, 2, 1, 0], "transition_levels": [{"charges": "+3/+2", "above_valence_band_eV": 0.66, "below_conduction_band_eV": 2.4}, {"charges": "+2/+1", "above_valence_band_eV": 1.13, "below_conduction_band_eV": 1.93}, {"charges": "+1/0", "above_valence_band_eV": null, "below_conduction_band_eV": null}], "capture_of_a_carrier": {"charge_before": 2, "captures": "electron", "zero_phonon_line_eV": 1.93, "relaxation_energy_eV": 0.32, "mean_phonon_energy_meV": 25, "huang_rhys_factor": 12.7, "classical_barrier_to_nonradiative_capture_eV": 2.01, "emission_peak_if_radiative_eV": 1.61, "emission_width_at_300_K_eV": 0.32}}, "ground_state": {"method": "r²SCAN", "program": "our DFT code", "energy_above_hull_meV_per_atom": 0, "magnetic_order": "none"}, "notes_on_the_results": {"notes": ["Charges from +3 to −3 were calculated, in a supercell of 54 atoms whose images lie 12.0 Å apart. There, at one mean-value k-point, away from Γ, VASP relaxed 35 defect structures with PBEsol, and then, with r²SCAN, the best at each charge that the defect held. A relaxation stops, often at its first step in the second functional, once it is predicted to gain under 4 meV more in the first or 8 meV in the second, and that gain is counted. One that runs out of steps may have up to 50 meV left. The size correction (after Kumagai and Oba) uses a static permittivity of 9.5.", "VASP then relaxed the perfect cell and seven of the defect's structures in DD-RSH-CAM, on the same lattice. The perfect cell's atoms hardly moved. The valence-band top is the perfect cell's highest level, moved by r²SCAN's step from its k-point to the true top, and the gap of 3.1 eV is DD-RSH-CAM's by our DFT code. DD-RSH-CAM's share of exact exchange falls from 100% at short range to 16% at long range, which is the inverse of the crystal's electronic permittivity, and is half way between at 0.4 Å.", "A carrier that is widely spread in r²SCAN isn't shown to be localised in the hybrid. In so small a cell its exchange with itself and the size correction then make its level too deep, so that isn't settled.", "With r²SCAN, VASP also relaxed the states that are stable or nearly so in a larger supercell, of 128 atoms whose images lie 16.0 Å apart, and corrected them likewise. That changed their energies by −0.01 eV at +3, +0.02 eV at +2, +0.01 eV at +1 and +0.02 eV at 0. DD-RSH-CAM wasn't run in that cell, and its energies at those charges are given the same changes.", "As the Fermi level rises through the gap, the defect's charge goes from +3 to +2, then +1, then 0. (+3/+2) lies 0.66 eV above the valence-band top and 2.40 eV below the conduction-band bottom. (+2/+1) lies 1.13 eV above the valence-band top and 1.93 eV below the conduction-band bottom. (+1/0) isn't settled, and came out 2.83 eV above the valence-band top and 0.22 eV below the conduction-band bottom. No negative state was found to be stable in the gap (though the crossing (0/−1) lies only 0.48 eV inside the conduction band).", "Counting from the valence-band top, the study from r²SCAN's energies, in HSE06's gap of 2.4 eV, has (+3/+2) at 0.48 eV; (+2/+1) at 0.86 eV; (+1/0) not settled. That puts (+3/+2) 1.94 eV and (+2/+1) 1.56 eV below HSE06's conduction-band bottom.", "At a charge of +3, it has 4 Se at 2.41 Å, where Zn had 4 Se at 2.45 Å. At a charge of +2, with one unpaired electron and 86% of the atoms' spin on one Ta, it has 4 Se at 2.45 Å, where Zn had 4 Se at 2.45 Å. At a charge of +1, with two unpaired electrons and 88% of the atoms' spin on one Ta, it has 4 Se at 2.51 Å, where Zn had 4 Se at 2.45 Å. At a charge of 0, with three unpaired electrons and 85% of the atoms' spin on one Ta, it has 4 Se at 2.49 to 2.55 Å, where Zn had 4 Se at 2.45 Å, and lies 0.3 Å off the site.", "The defect's own relaxation in DD-RSH-CAM gained 0.04 eV at +3, 0.01 eV at +2, 0.04 eV at +1, 0.01 eV at 0, 0.05 eV at −1, 0.08 eV at −2 and 0.09 eV at −3.", "At a charge of +2 the defect can capture an electron from the conduction-band bottom, which frees 1.93 eV. The atoms then move, by 2.1 amu^½ Å in mass-weighted distance, and give 0.32 eV to phonons, so the emission peaks at 1.61 eV. Of that relaxation, 0.07 eV is the correction for the cell's size, mostly for the ions' polarisation beyond it. The motion and its forces are only those within the cell. By the forces that set off that motion, the phonons' mean energy is 25 meV, and so the Huang–Rhys factor is 13. That makes the band 0.21 eV wide at half its height in the cold, and 0.32 eV at 300 K. The two states' parabolas cross 2.0 eV up, which is the classical barrier to capture without light. Any error in DD-RSH-CAM's gap passes into these energies. Stiff modes rule the phonons' mean energy, so the Huang–Rhys factor is a lower bound. This isn't the light of a transition within Ta's own d or f shells, which wasn't calculated. This hybrid's light wasn't checked against measurement.", "The functionals r²SCAN, HSE06 and DD-RSH-CAM agree that this defect can turn positive (a donor level), and that it is stable at a charge of +3, +2, +1 and 0. A level counts here however deep it is, and needn't dope the crystal. Further charges may be stable in r²SCAN and HSE06. Of the levels that can be compared, (+3/+2) differs most: r²SCAN, HSE06 and DD-RSH-CAM put it 19%, 19% and 22% of the way up their gaps, and differ by 3% of the gap. Levels that aren't settled in r²SCAN, HSE06 or DD-RSH-CAM are left out of this comparison, and the functionals may differ more on those. These results aren't independent: each hybrid starts from r²SCAN's structures and spins and tries no other charge, and r²SCAN takes HSE06's band edges.", "Across a series of dopants on Zn's site in this crystal, r²SCAN, HSE06 and DD-RSH-CAM mostly agree on the trend of the levels that all three give as values. Among 9 dopants, 42 pairs of those levels have the same charges and lie at least 5% of the gap apart in some functional, and all three put 40 of these pairs in the same order. That leaves out any level that one of them doesn't settle, on which they may agree less. On whether a dopant can turn positive, negative, both or neither anywhere in the gap, they agree for 8 of the 11 whose stable charges all three give."]}, "run_times": {"this_property": ["Our DFT code, r²SCAN DFPT permittivity and Born charges with their ground state (2 atoms, 7×7×7 k-mesh, 10×10×10 k-mesh for the density and further k-points of its own for the field's response): 10 s on 4 vCPUs (Intel Xeon).", "Our DFT code, RPA@r²SCAN dielectric matrix at one q-point with its ground state (2 atoms, 2×2×2 k-mesh, 408 empty bands, 150 eV screening cutoff): 2 s on 4 vCPUs (AMD EPYC).", "Our DFT code, DD-RSH-CAM single point (2 atoms, 6×6×6 k-mesh): 6 s on 16 vCPUs (AMD EPYC).", "Our DFT code, r²SCAN single point (2 atoms, 6×6×6 k-mesh): 4 s on 4 vCPUs (Intel Xeon).", "Our DFT code, HSE06 single point (2 atoms, 6×6×6 k-mesh): 4 s on 16 vCPUs (Intel Xeon).", "Our DFT code, r²SCAN single point with band energies (2 atoms, 7×7×7 k-mesh, bands at 4 k-points): 4 s on 4 vCPUs (Intel Xeon).", "Our DFT code, r²SCAN DFPT Γ-point phonons, permittivity and Born charges with their ground state (2 atoms, 7×7×7 k-mesh, 10×10×10 k-mesh for the density and further k-points of its own for the field's response): 21 s on 4 vCPUs (Intel Xeon).", "pydefect, finite-size charge corrections, 48 runs: 1 to 3 s each on 4 vCPUs, summing to 1.8 min.", "Its runs, timed or not, include those on the perfect crystal, and the semilocal search for the defect's structures."]}}